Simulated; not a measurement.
{"property": "capture of carriers at a defect's level", "host": "α-quartz SiO₂", "formula": "SiO2", "space_group": "P3_221", "defect": "F on a site of O next to Sn on a site of Si", "symbol": "F_O–Sn_Si", "level": "(+1/0)", "series": ["Capture at the levels of F_O–Sn_Si in α-quartz SiO₂", "Capture at the (+1/0) level of F_O in α-quartz SiO₂, alone and with a neighbouring defect", "Capture at the (+1/0) level of Sn_Si in α-quartz SiO₂, alone and with a neighbouring defect"], "method": "Every value is calculated by DFT, and not measured, in our plane-wave PAW DFT code. Each is under its method's name: the screened hybrid HSE06; DD-r²SCAN, which is r²SCAN with a share of 1/ε∞ = 0.417 of unscreened exact exchange; the middle-range hybrid HISS; or plain r²SCAN, whose gap is too narrow. The cell has 144 sites, on r²SCAN's lattice, with one mean-value k-point and smooth cutoffs centred on 510 eV (HSE06 and HISS) and 570 eV (DD-r²SCAN and r²SCAN). Each charge's start came from a search of many sites, shapes and spins in r²SCAN and HSE06, on an earlier build. HSE06 relaxed those starts. To find two states that a downhill path joins, one charge's structure is then given the other charge and relaxed. Each method relaxed both states at those spins, and followed each along the line through the minima, with closed shells kept unpolarised. Lower electronic states were searched for at both minima's structures, and not at the other points. The points take a looser SCF tolerance than the default, which moved a test's energy by under 0.2 meV. Where the carrier leaves its orbital on the defect, the difference of the two curves is extended as a straight line. Levels have Kumagai and Oba's correction (Phys. Rev. B 89, 195205), and count from that method's own band edges. The ions beyond the cell are added, as a second vibration that a point charge displaces, to the relaxation energies, Huang–Rhys factors, light, barriers and cross-sections. Cross-sections follow Alkauskas, Yan and Van de Walle (Phys. Rev. B 90, 075202), on each method's anharmonic curves. All take HSE06's electron–phonon coupling with the bands within 26 meV of the edge, uncorrected for the cell's charge, and a point charge's Sommerfeld factor at HSE06's harmonic mean mass. That analysis is by our own code. There is no spin–orbit coupling, dispersion term, vibrational entropy or narrowing of the gap by vibrations.", "lab_check": {"result": "This kind missed most of the marks that were set before it was compared with measurements. Only its levels passed. The figures are HSE06's, mostly for Si, Ge and GaN, and no gate oxide or silicon nitride was checked.", "levels": "Passed in HSE06 and DD-r²SCAN, and missed in the other two. 55 of 57 were found, and missed by 0.13 eV on average (10% of the gap), and by up to 0.67. DD-r²SCAN's missed by 0.13, HISS's by 0.18 and r²SCAN's by 0.28. Differences within a host missed by 0.14 eV, which is 90% of their mean size, though those over 0.2 eV had the right sign in 93% of pairs. The only three in oxides (Ga₂O₃ and ZnO) were all about 0.4 eV too shallow (34 to 71% of their depth). HSE06's gaps of GaN and AlN are 8% too narrow, and the other hybrids' 5 to 16% too wide. Oxides' gaps may be further off.", "relaxation_energies": "Missed. 20 were too large by 0.17 eV on average (53% of the measured mean), as an offset and not a factor, and the other hybrids' were larger still. In GaN about 0.07 eV of that comes from how the measured ones are defined. Changes within a host were good to 28%, and those over 0.1 eV had the right sign in 96% of pairs. Ten phonon energies were 37% too low, largely as they leave out the ions beyond the cell.", "light": "Missed. All 16 energies were too low, by 0.45 eV on average (17%; DD-r²SCAN's missed by 12% and HISS's by 11%) and by up to 1.3 in ZnO, though changes over 0.2 eV within a host all had the right sign. Ten widths in GaN were within 11% on average, but their order was unreliable.", "cross_sections": "Missed badly. 30 of 44 got a value. The 16 that release under three times their relaxation energy were off by a median factor of 10, and by up to 10⁵. The other 14 were off by a median factor of about 6,000, and by up to 10¹⁰ or more, nearly all too low, as were all 7 at attractive centres.", "barriers": "Missed. The cross-sections' own had a value for only 11, which missed by 0.02 eV on average, or as much as their size. Of the 16 classical barriers on the curves, 8 were under 0.1 eV, and the rest were 0.12 to 2.3 eV. So a high barrier or a small cross-section here doesn't show that the real capture is slow."}, "known_error": "A random sample, of 69 levels of 25 defects, was repeated in HSE06 in a cell about twice as large, at one k-point. In gaps over 2 eV the levels moved by 0.3% of the gap on average, the relaxation energies by 1.5% of their mean and the barriers by 5% of theirs. In narrower gaps those were 1.3%, 7% and 27%, the last mostly in a few cases. Cross-sections typically moved under twofold, but at worst by over 10⁵ (in Ge). By the later, fuller set of those repeats, about one in nine distances between the minima, and one in seven Huang–Rhys factors, moved by 10% or more. Searching 26 crossings in all coordinates changed their barriers by about 20% of their mean, and lowered 5 by over 0.1 eV. In a small cell, VASP's HSE06 repeated 172 sums of the two relaxation energies to 0.3% of their mean in the wider gaps, and to 0.5% in the narrower. In one more it ended in another electronic state, and was 55% higher. A barrier that rests on an extended curve is rough. Searching 61 defects again, with three times the random moves, found a lower state at 7 of their 183 stable charges (4%).", "definitions": "Q is the mass-weighted distance along the straight line from the higher charge's minimum (x = 0) to the lower's (x = 1). A charge's relaxation energy is its energy at the other's structure above its own minimum. Its phonon energy is from the cell's curvature along Q about that minimum, and its Huang–Rhys factor counts the phonons in its relaxation. A barrier on the curves is the least classical energy at which the two states meet, with the carrier at its band's edge. Tunnelling or a crossing off the line can make a real activation energy far lower, and a repulsive centre's field adds to it. Marcus's is (released − λ)²/4λ, for the mean relaxation energy λ, where the two are within twofold. A capture is inverted if it releases more than the final charge's relaxation energy. Light's energies are vertical ones, between the level and that band's edge. They're given where they lie in the gap and both charges keep the carrier on the defect, and don't show that it glows. A width is at half height, for a Gaussian. It takes one vibration along the line for all those in the cell, and so is narrower than they would give wherever soft and stiff ones both take part. A cross-section is for direct capture by many phonons alone, into one final structure, and is the coefficient over √(3kT/m), with the density-of-states mass. It leaves out capture through excited or hydrogen-like states, other vibrations, Auger capture and light, so a real one can be far larger. The carrier is taken to be in its band, though many oxides trap holes by themselves. A host's atom between the sites, with an empty site beside it, has sometimes just swung aside by about 1 Å, with its bonds whole. A small v is a vacancy.", "notes_with_values_in_HSE06_unless_they_name_another_method": ["Some of these results are doubtful; see the notes after them."], "band_gap_eV": {"HSE06": 7.82, "DD-r²SCAN": 10.58, "HISS": 8.97, "r²SCAN": 6.61}, "level_above_valence_band_eV": {"HSE06": 3.79, "DD-r²SCAN": 5.42, "HISS": 4.56, "r²SCAN": 2.87}, "distance_between_the_minima_u½Å": {"HSE06": 7.82, "DD-r²SCAN": 9.27, "HISS": 8.99, "r²SCAN": 7.75}, "longest_move_of_an_atom_Å": {"HSE06": 0.58, "DD-r²SCAN": 0.72, "HISS": 0.67, "r²SCAN": 0.59}, "part_of_each_relaxation_energy_from_ions_beyond_the_cell_eV": 0.33, "states": [{"charge": 1, "net_spin_μB": 0, "structure_in_HSE06": "One Sn lies between the sites, with 4 O at 1.86 to 2.24 Å. One F lies on a 2-fold site of O, with 1 Si at 1.60 Å. A 4-fold site of Si is empty, 1.11 Å from the Sn and 1.60 Å from the F. Those two atoms are 2.70 Å apart.", "relaxation_energy_eV": {"HSE06": 1.84, "DD-r²SCAN": 2.13, "HISS": 2.08, "r²SCAN": 1.73}, "phonon_energy_meV": {"HSE06": 18, "DD-r²SCAN": 19, "HISS": 18, "r²SCAN": 17}, "Huang_Rhys_factor": {"HSE06": 86.0, "DD-r²SCAN": 99.0, "HISS": 100.0, "r²SCAN": 83.0}}, {"charge": 0, "net_spin_μB": 1, "structure_in_HSE06": "One F lies on a 2-fold site of O, with 1 Si at 1.57 Å. A 4-fold site of Si is empty, 1.12 Å from the Sn and 1.81 Å from the F. Those two atoms are 2.90 Å apart.", "relaxation_energy_eV": {"HSE06": 2.02, "DD-r²SCAN": 2.43, "HISS": 2.34, "r²SCAN": 1.93}, "phonon_energy_meV": {"HSE06": 17, "DD-r²SCAN": 17, "HISS": 17, "r²SCAN": 17}, "Huang_Rhys_factor": {"HSE06": 100.0, "DD-r²SCAN": 130.0, "HISS": 120.0, "r²SCAN": 94.0}}], "electron_capture": {"reaction": "F_O–Sn_Si(+1) + e⁻ → F_O–Sn_Si(0)", "centre": "attractive", "energy_released_eV": {"HSE06": 4.03, "DD-r²SCAN": 5.16, "HISS": 4.42, "r²SCAN": 3.74}, "barrier_on_the_curves_eV": {"DD-r²SCAN": "not found, as too few points count"}, "Marcus's_barrier_eV": {"HSE06": 0.57, "DD-r²SCAN": 0.91, "HISS": 0.55, "r²SCAN": 0.49}, "emitted_light_eV": {"HSE06": 2.01, "DD-r²SCAN": 2.72, "HISS": 2.08, "r²SCAN": 1.81}, "its_width_at_0_K_eV": {"HSE06": 0.56, "DD-r²SCAN": 0.57, "HISS": 0.56, "r²SCAN": 0.55}, "absorbed_light_that_frees_the_carrier_eV": {"HSE06": 5.87, "DD-r²SCAN": 7.28, "HISS": 6.5, "r²SCAN": 5.47}, "doubts_on_the_cross_section": "An attractive centre often captures much faster through its hydrogen-like states.", "direct_multiphonon_cross_section_at_300_K_cm²": {"HSE06": 5.5e-20, "HISS": 2.9e-20, "r²SCAN": 6e-19}, "its_range_among_the_hybrids_in_decades": 0.3, "in_HSE06": {"coupling_eV_per_u½Å": 0.031, "coupling_taken_at": "F_O–Sn_Si(0)", "Sommerfeld_factor_at_300_K": 25.0, "coefficient_at_300_K_cm³_per_s": 9.2e-13, "cross_section_cm²": {"150 K": 3.1e-20, "450 K": 1.3e-19}, "its_activation_energy_near_300_K_eV": 0.04}}, "hole_capture": {"reaction": "F_O–Sn_Si(0) + h⁺ → F_O–Sn_Si(+1)", "centre": "neutral", "energy_released_eV": {"HSE06": 3.79, "DD-r²SCAN": 5.42, "HISS": 4.56, "r²SCAN": 2.87}, "barrier_on_the_curves_eV": {"DD-r²SCAN": "over 2.5"}, "Marcus's_barrier_eV": {"HSE06": 0.45, "DD-r²SCAN": 1.08, "HISS": 0.62, "r²SCAN": 0.15}, "emitted_light_eV": {"HSE06": 1.95, "DD-r²SCAN": 3.3, "HISS": 2.47, "r²SCAN": 1.14}, "its_width_at_0_K_eV": {"HSE06": 0.55, "DD-r²SCAN": 0.55, "HISS": 0.55, "r²SCAN": 0.55}, "absorbed_light_that_frees_the_carrier_eV": {"HSE06": 5.81, "DD-r²SCAN": 7.86, "HISS": 6.89, "r²SCAN": 4.8}, "direct_multiphonon_cross_section_at_300_K_cm²": {"HSE06": 1.7e-22, "DD-r²SCAN": "under 1e-24", "HISS": "under 1e-24", "r²SCAN": 2.4e-18}, "in_HSE06": {"coupling_eV_per_u½Å": 0.0025, "coupling_taken_at": "F_O–Sn_Si(+1)", "Sommerfeld_factor_at_300_K": 1.0, "coefficient_at_300_K_cm³_per_s": 9.9e-16, "cross_section_cm²": {"150 K": 4.9e-23, "450 K": 6.7e-22}, "its_activation_energy_near_300_K_eV": 0.07}}, "agreement_between_methods": {"the_level_lies": {"in the gap's lower half": "HSE06 and r²SCAN", "in the gap's upper half": "DD-r²SCAN and HISS"}, "the_lower_barrier_on_the_curves_is": {"the hole's": "HSE06 and r²SCAN", "the electron's": "HISS"}, "the_electron's_capture_is": {"inverted": "HSE06, DD-r²SCAN, HISS and r²SCAN"}, "the_hole's_capture_is": {"inverted": "HSE06, DD-r²SCAN, HISS and r²SCAN"}, "range_of_λ_among_the_hybrids_as_percent_of_its_mean": 16}, "atoms_in_HSE06": {"orbital_that_takes_the_carrier": "By Löwdin's projections at x = 0.4 and one k-point, which can make like atoms differ, it has 54% on Sn1 (mostly s), 10% on O3 (mostly p), 8% on O2 (mostly p), 8% on O1 (mostly p) and 7% on O4 (mostly p), and 1% on the half of the atoms that is furthest from the defect.", "bonds_and_near_distances_that_change_most_Å_from_+1_to_0": ["O4–Sn1 2.237 → 2.754", "Si2–O4 1.717 → 1.624", "O4–Si3 1.724 → 1.633", "O3–Sn1 1.880 → 1.958", "O1–Sn1 1.863 → 1.936", "O2–Sn1 1.897 → 1.967"], "columns": "atom | place at x = 0, in Å from the defect's middle | move to x = 1, in Å | moments at x = 0 and 1, in μB | Bader charges likewise", "nearest_atoms": ["Sn1 | 0.83 -0.41 0.86 | -0.04 -0.23 -0.11 | 0.00 0.50 | 2.59 2.01", "F1 | -0.93 0.40 -1.02 | -0.10 0.32 -0.04 | 0.00 0.00 | -0.88 -0.87", "Si1 | -2.37 0.24 -1.68 | -0.05 0.12 0.00 | 0.00 0.00 | 3.36 3.36", "O1 | 1.89 -0.47 -0.66 | -0.43 0.01 -0.39 | 0.00 0.10 | -1.46 -1.48", "O2 | 0.19 1.23 1.57 | 0.03 -0.11 -0.15 | 0.00 0.09 | -1.43 -1.48", "O3 | -0.48 -1.76 0.83 | -0.46 0.21 -0.22 | 0.00 0.11 | -1.42 -1.47", "O4 | 2.44 -0.73 2.38 | 0.30 -0.08 0.30 | 0.00 0.07 | -1.61 -1.68", "Si2 | 3.56 -1.94 1.87 | 0.10 -0.04 0.14 | 0.00 0.02 | 3.34 3.35", "Si3 | 2.52 0.32 3.75 | 0.10 0.02 0.09 | 0.00 0.01 | 3.34 3.35"]}, "curves_in_HSE06": {"columns": "x | Q in u½Å | the cell's energy in eV above its own minimum, of F_O–Sn_Si(+1) | of F_O–Sn_Si(0). Brackets mark a point that the curve leaves out, as one charge's electrons are changing their state there or before it, and a dash one that wasn't obtained.", "points": ["-0.81 | -6.37 | 2.649 | (5.301)", "-0.64 | -4.99 | 1.444 | 4.080", "-0.45 | -3.54 | 0.642 | 3.174", "-0.27 | -2.10 | 0.199 | 2.498", "0.00 | 0.00 | 0.000 | 1.690", "0.20 | 1.56 | 0.083 | 1.151", "0.40 | 3.13 | 0.299 | 0.685", "0.60 | 4.69 | 0.613 | 0.320", "0.80 | 6.25 | 1.015 | 0.084", "1.00 | 7.82 | 1.505 | 0.000", "1.26 | 9.85 | 2.301 | 0.160", "1.50 | 11.72 | 3.230 | 0.619", "1.74 | 13.58 | 4.389 | 1.417", "1.98 | 15.48 | 5.853 | 2.616"]}, "host_crystal": {"primitive_cell_Å": ["4.9192 0.0000 0.0000", "-2.4596 4.2602 0.0000", "0.0000 0.0000 5.4160"], "supercell_matrix": [[-2, 1, 0], [-2, -3, 0], [2, 1, 2]], "nearest_image_Å": 13, "means_over_directions_in_r²SCAN": {"optical_permittivity": 2.4, "static_permittivity": 4.5, "mean_longitudinal_optical_phonon_meV": 124}, "masses_of_one_band_and_valley_in_HSE06": {"electron": {"density_of_states": 0.49, "harmonic_mean": 0.49}, "hole": {"density_of_states": 4.2, "harmonic_mean": 3.0}}}, "notes_on_the_results": {"notes_with_values_in_HSE06_unless_they_name_another_method": ["This F_O–Sn_Si(+1) lies 0.03 eV above the lowest that was found at that charge. The level between the two charges' lowest states is at 3.82 eV from the valence band's edge.", "In F_O–Sn_Si(+1), Sn has left its site.", "In F_O–Sn_Si(0), Sn has left its site.", "In DD-r²SCAN the bound on the hole's barrier holds only on this straight line. Two parabolas with the mean relaxation energy would cross at under half that height, so a bent path may be far lower.", "In DD-r²SCAN and HISS an atom moves by over 0.6 Å, so one straight vibration describes the change only roughly.", "A level that involves a strongly relaxed state can depend on the cell. "]}, "run_times": ["HSE06 relaxation and search for lower electronic states in our DFT code, 3 runs (144 atoms): 18 to 26 s each on one H100.", "HSE06 in our DFT code: both charges' relaxations, the points of both curves, and the searches for lower electronic states (144 atoms): 164 s on one H100.", "HSE06 relaxation of the perfect supercell, and band edges in the primitive cell, in our DFT code (144 atoms): 15 s on one H200.", "HSE06 electron–phonon couplings with the band edges in our DFT code (144 atoms): 107 s on one H100.", "DD-r²SCAN in our DFT code: both charges' relaxations, the points of both curves, and the searches for lower electronic states (144 atoms): 310 s on one H100.", "DD-r²SCAN relaxation of the perfect supercell, and band edges in the primitive cell, in our DFT code (144 atoms): 16 s on one H200.", "HISS in our DFT code: both charges' relaxations, the points of both curves, and the searches for lower electronic states (144 atoms): 266 s on one H100.", "HISS relaxation of the perfect supercell, and band edges in the primitive cell, in our DFT code (144 atoms): 24 s on one H200.", "r²SCAN in our DFT code: both charges' relaxations, the points of both curves, and the searches for lower electronic states (144 atoms): 646 s on 32 vCPUs (Intel Xeon 6975P-C).", "r²SCAN relaxation of the perfect supercell, and band edges in the primitive cell, in our DFT code (144 atoms): 10 s on 32 vCPUs (AMD EPYC)."]}